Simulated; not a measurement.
{"formula": "SbOF3", "space_group": "P-1", "property": "point defect", "of": {"defect": "Si on Sb's site", "site": ["Sb", "2i", 0.0284, 0.0281, 0.2103]}, "method": {"name": "HSE06 supercell at one k-point, with the atoms held where r²SCAN+rVV10 left them after a search in PBEsol, and corrected for its size", "program": "VASP 6.6.1, with our DFT code for the band gap and the permittivities, and pydefect 0.10.1 for the correction", "known_error": "Only two deep acceptors' levels were checked, which were 0.06 and 0.13 eV deeper than measured; it binds localised holes less deeply than our study in r²SCAN, by up to 2 eV in the widest gaps."}, "notes": ["Charges from +1 to −1 were calculated, in a supercell of 60 atoms whose images lie 9.6 Å apart. There, at one mean-value k-point, away from Γ, VASP relaxed twelve defect structures with PBEsol, and then, with r²SCAN+rVV10, the best at each charge that the defect held. A relaxation stops, often at its first step in the second functional, once it is predicted to gain under 4 meV more in the first or 8 meV in the second, and that gain is counted. One that runs out of steps may have up to 50 meV left. The size correction (after Kumagai and Oba) uses a static permittivity of 2.9 to 7.2 by axis. Of two sites it is on the one that is lowest at a charge of −1, by 0.06 eV in PBEsol. Its other charges were started only there, and on another site its levels may differ.", "VASP then ran HSE06 on three of the defect's structures and on the perfect cell, with the atoms held. Those are the states that were stable in r²SCAN or might become so, and the hybrid hasn't tested any other charge. The valence-band top is the perfect cell's highest level, moved by r²SCAN's step from its k-point to the true top, and the gap of 4.9 eV is HSE06's by our DFT code. These values leave out spin–orbit coupling, which hardly changes the ground state's gap.", "Each charge's spin was chosen at a k-point that splits degenerate levels, and in PBEsol unless another came close there, so a higher one may be the true one. Only the nearest neighbours are listed, so longer bonds may be left out.", "The remaining notes are on the crystal's structure and ground state.", "The gap of a halide in r²SCAN+rVV10 is typically 25 to 35% too narrow, by our tests."], "caution": "Some of these results are doubtful; see the notes after them.", "structure": {"cell": {"a": 5.428, "b": 7.787, "c": 8.277, "alpha": 95.44, "beta": 115.02, "gamma": 100.42}, "sites": [["Sb", "2i", 0.0284, 0.0281, 0.2103], ["Sb", "2i", 0.0877, 0.3159, 0.5736], ["O", "2i", 0.0314, 0.7688, 0.6785], ["O", "2i", 0.1288, 0.8903, 0.3969], ["F", "2i", 0.0641, 0.8587, 0.0159], ["F", "2i", 0.184, 0.4475, 0.8003], ["F", "2i", 0.2336, 0.559, 0.5192], ["F", "2i", 0.3437, 0.1038, 0.9061], ["F", "2i", 0.4011, 0.1293, 0.2699], ["F", "2i", 0.4458, 0.2766, 0.6463]], "relaxed_in": "r²SCAN+rVV10", "starting_structure": "a calculated one from the Alexandria database"}, "values": {"host_band_gap_eV": 4.9, "stable_charges": null, "transition_levels": [{"charges": "+1/0", "above_valence_band_eV": null, "below_conduction_band_eV": null}, {"charges": "0/-1", "above_valence_band_eV": 1.51, "below_conduction_band_eV": 3.38}]}, "ground_state": {"method": "r²SCAN+rVV10", "program": "our DFT code", "energy_above_hull_meV_per_atom": 33, "magnetic_order": "none"}, "notes_on_the_results": {"notes": ["The study in r²SCAN has these doubts. At a charge of +1, but for the move of the valence-band top to HSE06's, holes are bound hardly more deeply than in the perfect crystal, if at all, and may lie on the host. So that charge isn't counted. By this method a hole also traps itself in the perfect crystal, by 1.46 eV, so no more than the rest of its depth binds it to the defect. Whether a charge more positive than 0 is stable isn't known, since that turns on an energy that this method can't give. The hybrid ran only on its structures, so a level beside a charge of +1 isn't settled here either.", "As the Fermi level rises through the gap, the defect's charge seems to go from +1 to 0, then −1. (+1/0) isn't settled, and came out 1.06 eV above the valence-band top and 3.84 eV below the conduction-band bottom. (0/−1) lies 1.51 eV above the valence-band top and 3.38 eV below the conduction-band bottom.", "Counting from the valence-band top, the study from r²SCAN+rVV10's energies, in the same gap, has (+1/0) unsettled at 0.18 eV; (0/−1) at 2.66 eV. That study's energy at a charge of 0 isn't plain r²SCAN's, whose self-interaction tends to spread a carrier. The trapped hole's energy is taken from its orbital, as calculated in the same structure without that carrier. Not all of that study's levels are settled.", "At a charge of −1, it has 2 F at 1.57 Å and 2 O at 1.62 Å, where Sb had 4 F at 1.86 to 2.08 Å and 2 O at 1.91 Å (of which 2 F are now 2.79 to 2.82 Å away), and lies 0.5 Å off the site. At a charge of 0, with one unpaired electron and 70% of the atoms' spin on one O, it has 4 F at 1.60 to 2.12 Å and 2 O at 1.65 to 1.76 Å, where Sb had 4 F at 1.86 to 2.08 Å and 2 O at 1.91 Å. At a charge of +1, with two unpaired electrons and 87% of the atoms' spin on two O, it has 4 F at 1.61 to 1.82 Å and 2 O at 1.79 to 1.83 Å, where Sb had 4 F at 1.86 to 2.08 Å and 2 O at 1.91 Å.", "At a charge of 0, HSE06 leaves a force of 1.2 eV/Å, net of any in the perfect cell, on an atom, so that state might gain up to some tenths of an eV by relaxing. With self-interaction taken out, the study in r²SCAN traps a hole 2.66 eV from the valence-band top, at a charge of 0. Methods can differ by half an eV or more on such a carrier, even on one structure.", "At a charge of +1 at least one starting structure didn't settle, or rearranged the whole cell, and is left out.", "HSE06 often makes so wide a gap too narrow, by a few tenths of an eV or, in the widest, by over 2 eV, so levels may lie further from one edge or both than is given, and one just inside the true gap may be missed.", "The remaining notes are on the crystal's structure and ground state.", "The crystal's relaxation moved far from the starting structure.", "Another structure of this formula, one built by analogy with a form of IOF₃, in space group P2_12_12_1, whose strongest bonds, judged by their lengths, form a three-dimensional network, lies 27 meV per atom below the crystal."]}, "run_times": {"this_property": ["Our DFT code, r²SCAN single point (20 atoms, 40 k-points): 17 s on 4 vCPUs (AMD EPYC).", "Our DFT code, r²SCAN single point (20 atoms, 140 k-points): 16 s on 16 vCPUs (AMD EPYC).", "Our DFT code, r²SCAN single point with band energies, 2 runs (20 atoms, 40 k-points): 8 s (bands at 14 k-points) and 24 s (bands at 128 k-points) on 16 vCPUs (AMD EPYC).", "Our DFT code, HSE06 single point with band energies (20 atoms, 18 k-points, bands at 1 k-point): 51 s on 16 vCPUs (AMD EPYC).", "Our DFT code, r²SCAN single point with band energies (20 atoms, 72 k-points, bands at 4 k-points): 8 s on 16 vCPUs (AMD EPYC).", "Our DFT code, r²SCAN DFPT Γ-point phonons, permittivity and Born charges with their ground state (20 atoms, 40 k-points, further k-points of its own for the field's response): 82 s on 16 vCPUs (Intel Xeon).", "pydefect, finite-size charge corrections, 28 runs: 1 to 3 s each on 4 vCPUs (AMD EPYC), summing to 64 s.", "Its runs, timed or not, include those on the perfect crystal, and the semilocal search for the defect's structures."]}}